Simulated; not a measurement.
{"property": "hyperfine couplings of a paramagnetic defect, as ESR and ENDOR would see them", "host": "4H-SiC", "formula": "SiC", "defect": "Pd on a site of Si", "symbol": "Pd_Si", "charge": 1, "spin_S": "1/2", "lies_on": "the hexagonal site of Si", "method": "Every coupling is calculated by DFT, and not measured, in the plane-wave PAW program VASP 6.6.1 (a patched build), with the tensors as in Szász, Hornos, Marsman and Gali (Phys. Rev. B 88, 075202). Each is under its method's name: the screened hybrid HSE06; DD-PBE0, an unscreened hybrid with a share of 1/ε∞ = 0.151 of exact exchange (with ε∞ from r²SCAN in our DFT code); the meta-GGA r²SCAN; or the GGA PBEsol. With less exact exchange a trapped carrier tends to spread further. The cell has 160 sites, on r²SCAN's lattice from our DFT code, with the Γ point alone, a cutoff of 400 eV and the PAW files C, Pd_sv_GW and Si_GW. The starting structure and the spin came from an earlier search over sites, shapes and spins, in r²SCAN and HSE06 in our DFT code. HSE06 relaxed it at that spin, aiming at forces under 0.05 eV/Å. Each method was then made self-consistent at that one structure and spin, from HSE06's orbitals. To show the one k-point's error, which is probably smaller in the hybrids, PBEsol was also run on a 2×2×2 Monkhorst–Pack mesh. The contact term includes VASP's perturbative term for the core's polarisation at C and Pd, which VASP finds with a GGA's potential in every method. It leaves out the frozen core's polarisation at Si. No quadrupole coupling is given for Pd, as the field gradient there depends too much on the PAW file or on spin–orbit coupling. The calculation is scalar-relativistic, with no spin–orbit coupling, and so has no g shift and no orbital term. It has no vibrations either. Nuclear spins, moments and abundances are from EasySpin's table, after Stone (IAEA INDC(NDS)-0658 and 0650).", "lab_check": "For transition-metal guests' own nuclei, the method missed its check against 28 measured couplings: HSE06's median error in a coupling's size was 39%, with 8 within 30%. DD-PBE0's was 39%, r²SCAN's 51% and PBEsol's 48%. Even the 16 d³ and d⁵ ions of V to Fe, which have little orbital moment, were all too small in size in HSE06, by 30 to 57%. The 5 d⁷ and d⁸ ions of Co, Ni and Cu, whose orbital term is left out, were all too large, by 15 to 216%. For nuclei other than transition-metal guests' own, the method passed its check against 73 measured couplings of 45 centres: HSE06's median error in a coupling's size was 7%, with 65 within 30%. DD-PBE0's was 7%, r²SCAN's 10% and PBEsol's 19%. HSE06's median error in 16 measured quadrupole couplings' sizes was 8%, and 58 of 71 centres had the point group of their source's model. Signs weren't checked, and many of the measured values were read from abstracts or from others' tables. Another 8 measured centres have no finished calculation.", "known_error": "In tests in HSE06 on a few centres, the largest coupling of the atom with the most spin changed by up to 7% in a cell twice as large (5 centres, in SiC, AlN, Si₃N₄ and HfO₂), by up to 3% with a higher cutoff and finer grids (9 centres), and by under 1% when relaxed further (10). In the first two of those tests, weaker couplings changed by up to 11% and 6%. All of those were at the Γ point. For five more centres in smaller cells of InGaZnO₄, In₂O₃ and ZnO, three of them at a mean-value point, the higher cutoff and finer grids changed none by over 4%. In narrower gaps the spin reaches further, and the errors are larger: for Se⁺ in Si, in PBEsol, 512 sites on a mesh changed the nearest Si's coupling by about 20%, and a weaker one by over a factor of two. Each PAW file was tested on a few small radicals or free ions, against all-electron X2C in PySCF in the same functional, with the coupling's operator by our own code. Each isotope below has VASP's error in a for the worst test with s-like spin, and for the worst with pure p or d spin, whose a comes from polarisation alone, where there was such a test. Those errors are percentages of the all-electron HSE06 value, and a positive one lies on the side away from zero. With p or d spin, much of r²SCAN's and PBEsol's difference from HSE06 in a is this error in the core's treatment, so b and the atoms' spins compare the functionals more fairly. The field gradients weren't tested in that way. Quadrupole couplings of B, Zn, Ga, Ge and In may be somewhat off. Searching 47 defects again, with three times the random moves, found a state that was over 0.1 eV lower at 5 of their 154 stable charges (3%), all in oxides.", "definitions": "Couplings are for H = S·A·I, with the state's whole spin S, and include the sign of the isotope's magnetic moment. The isotropic part a is the contact term. The axial part b is half of the dipolar principal value of largest size, so an axial tensor has a + 2b along its axis and a − b across it. At g = 2, 28.0 MHz splits a line by 1 mT. Vzz is the electric field gradient's principal value of largest size, and η is |Vxx − Vyy|/|Vzz|. In the methods other than HSE06, b and Vzz are from the principal values whose axes lie nearest to HSE06's. An atom's spin is the net spin, in electrons, of all the space that is nearer to it than to any other atom, so a vacancy's is shared among its neighbours. The parts by angular momentum are those within its PAW sphere, which misses much of a diffuse orbital and can take in some of a neighbour's. Places are in Å from the defect's middle. They and the axes are in the Cartesian frame of the primitive cell below. A small v is a vacancy.", "notes": ["Spin lies in the d shell of Pd. Except in high-spin d⁵ and octahedral d³, the missing orbital term can change its couplings by up to a factor of three, or even their sign."], "structure_in_HSE06": {"in_words": "One Pd lies on a 4-fold site of Si, with 4 C at 2.02 to 2.09 Å.", "atoms_as_element_x_y_z_spin": ["Pd 0.00 0.00 0.00 0.26", "C 0.01 -1.88 -0.72 0.05", "C -1.63 0.95 -0.72 0.05", "C 1.64 0.95 -0.71 0.05", "C 0.02 0.01 2.09 0.35"]}, "spin_on_all_atoms_by_element": {"HSE06": {"C": 0.64, "Pd": 0.26, "Si": 0.1}, "DD-PBE0": {"C": 0.63, "Pd": 0.26, "Si": 0.11}, "r²SCAN": {"C": 0.64, "Pd": 0.26, "Si": 0.1}, "PBEsol": {"C": 0.61, "Pd": 0.25, "Si": 0.14}, "PBEsol on the mesh": {"C": 0.61, "Pd": 0.25, "Si": 0.14}}, "isotopes": {"¹⁰⁵Pd": {"I": "5/2", "γ/2π_MHz/T": -1.959, "Q_barn": 0.66, "natural_abundance_percent": 22.33, "tests_on_radicals": {"with pure d spin": {"all_electron_a_in_HSE06_MHz": 134, "VASP's_error_percent": {"HSE06": 2, "r²SCAN": 11, "PBEsol": 0}}}}, "¹³C": {"I": "1/2", "γ/2π_MHz/T": 10.708, "natural_abundance_percent": 1.07, "tests_on_radicals": {"with s-like spin": {"all_electron_a_in_HSE06_MHz": 288, "VASP's_error_percent": {"HSE06": 1, "r²SCAN": 9, "PBEsol": 5}}, "with pure p spin": {"all_electron_a_in_HSE06_MHz": 83.2, "VASP's_error_percent": {"HSE06": 5, "r²SCAN": 40, "PBEsol": 19}}, "VASP's_error_in_b_in_HSE06_percent": 3}}, "²⁹Si": {"I": "1/2", "γ/2π_MHz/T": -8.465, "natural_abundance_percent": 4.6832, "tests_on_radicals": {"with s-like spin": {"all_electron_a_in_HSE06_MHz": -416, "VASP's_error_percent": {"HSE06": 1, "r²SCAN": -5, "PBEsol": 2}}, "with pure p spin": {"all_electron_a_in_HSE06_MHz": -145, "VASP's_error_percent": {"HSE06": 3, "r²SCAN": -15, "PBEsol": 8}}, "VASP's_error_in_b_in_HSE06_percent": -1}}}, "about_the_shells": "No symmetry was imposed on the runs. The approximate point group has those of the crystal's operations that keep the nearby atoms within 0.07 Å (0.2 Å in a flexible network, if its bonds match), and the main spins and their couplings within 15%, in HSE06 or on a mesh if one was run. Spins and tensors are averaged over it, since the supercell and its k-point often have less symmetry than the defect. Where they split like nuclei by more than that, the group found is too low. A shell is the nuclei of one element that lie about as far from the defect's middle and whose principal values match within about 5% of the largest, by symmetry or by chance. Its values are their mean, and its place, neighbours and axis are those of one of them. Only the defect's own atoms, those with the most spin and the most strongly coupled are given, and none that lies nearly as close to the defect's image in the next cell. The values are for one frozen structure, whose spin can be gathered on fewer atoms than ESR finds. A real centre that hops or tunnels between like distortions shows their average, and one on another of the host's sites may differ.", "approximate_point_group": "C3v", "shells": [{"nucleus": "¹⁰⁵Pd", "count": 1, "role": "the defect's own", "place_Å": "0.00 0.00 0.00", "from_the_nearest_atom_with_the_most_spin_Å": 2.09, "neighbours": "4 C at 2.02 to 2.09 Å", "spin_on_each_atom": {"HSE06": 0.256, "DD-PBE0": 0.258, "r²SCAN": 0.261, "PBEsol": 0.251, "PBEsol on the mesh": 0.253}, "spin_in_its_sphere_in_HSE06": {"s": -0.002, "p": 0.039, "d": 0.168, "f": 0.001}, "isotropic_a_MHz": {"HSE06": 39.1, "DD-PBE0": 32.8, "r²SCAN": 36.5, "PBEsol": 16.5, "PBEsol on the mesh": 16.9}, "core's_part_of_a_in_HSE06_MHz": 7.79, "axial_b_MHz": {"HSE06": -33.4, "DD-PBE0": -32.1, "r²SCAN": -30.9, "PBEsol": -28.9, "PBEsol on the mesh": -29.5}, "principal_values_in_HSE06_MHz": [72.5, 72.5, -27.7], "axis_of_b_in_HSE06": "0.00 0.00 1.00"}, {"nucleus": "¹³C", "count": 1, "role": "the one with the most spin in HSE06", "place_Å": "0.02 0.01 2.09", "neighbours": "3 Si at 1.86 Å and 1 Pd at 2.09 Å", "spin_on_each_atom": {"HSE06": 0.355, "DD-PBE0": 0.334, "r²SCAN": 0.337, "PBEsol": 0.284, "PBEsol on the mesh": 0.29}, "spin_in_its_sphere_in_HSE06": {"s": 0.014, "p": 0.187}, "isotropic_a_MHz": {"HSE06": 56.7, "DD-PBE0": 49.1, "r²SCAN": 70.9, "PBEsol": 36.9, "PBEsol on the mesh": 41.3}, "core's_part_of_a_in_HSE06_MHz": -38.7, "axial_b_MHz": {"HSE06": 33.6, "DD-PBE0": 31.7, "r²SCAN": 33.1, "PBEsol": 26.3, "PBEsol on the mesh": 27.0}, "principal_values_in_HSE06_MHz": [124, 23.1, 23.1], "axis_of_b_in_HSE06": "0.00 0.00 1.00"}, {"nucleus": "²⁹Si", "count": 3, "place_Å": "0.01 -1.80 2.54", "from_the_nearest_atom_with_the_most_spin_Å": 1.86, "neighbours": "4 C at 1.86 to 1.88 Å", "spin_on_each_atom": {"HSE06": 0.009, "DD-PBE0": 0.009, "r²SCAN": 0.007, "PBEsol": 0.011, "PBEsol on the mesh": 0.011}, "spin_in_its_sphere_in_HSE06": {"s": -0.002, "p": -0.004, "d": 0.007}, "isotropic_a_MHz": {"HSE06": 18.5, "DD-PBE0": 16.1, "r²SCAN": 17.8, "PBEsol": 10.8, "PBEsol on the mesh": 11.2}, "axial_b_MHz": {"HSE06": -0.17, "DD-PBE0": -0.18, "r²SCAN": -0.08, "PBEsol": -0.2, "PBEsol on the mesh": -0.23}, "principal_values_in_HSE06_MHz": [18.8, 18.5, 18.2]}, {"nucleus": "¹³C", "count": 3, "place_Å": "0.01 -1.79 4.43", "from_the_nearest_atom_with_the_most_spin_Å": 2.95, "neighbours": "4 Si at 1.88 to 1.89 Å", "spin_on_each_atom": {"HSE06": 0.024, "DD-PBE0": 0.024, "r²SCAN": 0.025, "PBEsol": 0.024, "PBEsol on the mesh": 0.024}, "spin_in_its_sphere_in_HSE06": {"s": 0.002, "p": 0.013}, "isotropic_a_MHz": {"HSE06": 10.0, "DD-PBE0": 9.34, "r²SCAN": 11.3, "PBEsol": 7.97, "PBEsol on the mesh": 8.15}, "core's_part_of_a_in_HSE06_MHz": -2.54, "axial_b_MHz": {"HSE06": 2.61, "DD-PBE0": 2.62, "r²SCAN": 2.74, "PBEsol": 2.6, "PBEsol on the mesh": 2.54}, "principal_values_in_HSE06_MHz": [15.2, 7.46, 7.33], "axis_of_b_in_HSE06": "0.00 -0.32 0.95"}, {"nucleus": "¹³C", "count": 3, "place_Å": "0.01 -1.88 -0.72", "from_the_nearest_atom_with_the_most_spin_Å": 3.38, "neighbours": "3 Si at 1.88 to 1.90 Å and 1 Pd at 2.02 Å", "spin_on_each_atom": {"HSE06": 0.051, "DD-PBE0": 0.051, "r²SCAN": 0.05, "PBEsol": 0.052, "PBEsol on the mesh": 0.052}, "spin_in_its_sphere_in_HSE06": {"s": 0.002, "p": 0.023}, "isotropic_a_MHz": {"HSE06": 3.39, "DD-PBE0": 2.93, "r²SCAN": 6.76, "PBEsol": 2.61, "PBEsol on the mesh": 2.07}, "core's_part_of_a_in_HSE06_MHz": -5.16, "axial_b_MHz": {"HSE06": 5.73, "DD-PBE0": 5.56, "r²SCAN": 5.63, "PBEsol": 5.01, "PBEsol on the mesh": 5.15}, "principal_values_in_HSE06_MHz": [14.9, -2.8, -1.89], "axis_of_b_in_HSE06": "0.00 0.57 0.82"}, {"nucleus": "²⁹Si", "count": 3, "place_Å": "0.01 -1.78 -2.59", "from_the_nearest_atom_with_the_most_spin_Å": 5.01, "neighbours": "4 C at 1.87 to 1.88 Å", "spin_on_each_atom": {"HSE06": 0.014, "DD-PBE0": 0.015, "r²SCAN": 0.014, "PBEsol": 0.017, "PBEsol on the mesh": 0.017}, "spin_in_its_sphere_in_HSE06": {"s": 0.001, "p": 0.002, "d": 0.004}, "isotropic_a_MHz": {"HSE06": -11.8, "DD-PBE0": -12.4, "r²SCAN": -13.1, "PBEsol": -14.0, "PBEsol on the mesh": -13.1}, "axial_b_MHz": {"HSE06": -1.36, "DD-PBE0": -1.37, "r²SCAN": -1.36, "PBEsol": -1.35, "PBEsol on the mesh": -1.38}, "principal_values_in_HSE06_MHz": [-14.5, -10.6, -10.2], "axis_of_b_in_HSE06": "0.00 -0.22 0.98"}, {"nucleus": "¹³C", "count": 3, "place_Å": "-3.08 1.79 -3.17", "from_the_nearest_atom_with_the_most_spin_Å": 6.36, "neighbours": "4 Si at 1.88 to 1.89 Å", "spin_on_each_atom": {"HSE06": 0.013, "DD-PBE0": 0.013, "r²SCAN": 0.013, "PBEsol": 0.014, "PBEsol on the mesh": 0.015}, "spin_in_its_sphere_in_HSE06": {"s": 0.001, "p": 0.006}, "isotropic_a_MHz": {"HSE06": 7.82, "DD-PBE0": 7.92, "r²SCAN": 9.1, "PBEsol": 8.39, "PBEsol on the mesh": 8.15}, "core's_part_of_a_in_HSE06_MHz": -1.2, "axial_b_MHz": {"HSE06": 1.3, "DD-PBE0": 1.34, "r²SCAN": 1.37, "PBEsol": 1.4, "PBEsol on the mesh": 1.53}, "principal_values_in_HSE06_MHz": [10.4, 6.55, 6.49], "axis_of_b_in_HSE06": "0.66 -0.38 0.64"}, {"nucleus": "²⁹Si", "count": 3, "place_Å": "-3.08 1.79 5.04", "from_the_nearest_atom_with_the_most_spin_Å": 4.63, "neighbours": "4 C at 1.88 to 1.89 Å", "spin_on_each_atom": {"HSE06": 0.004, "DD-PBE0": 0.004, "r²SCAN": 0.004, "PBEsol": 0.004, "PBEsol on the mesh": 0.004}, "spin_in_its_sphere_in_HSE06": {"p": 0.002, "d": 0.001}, "isotropic_a_MHz": {"HSE06": -3.67, "DD-PBE0": -3.67, "r²SCAN": -4.14, "PBEsol": -3.51, "PBEsol on the mesh": -3.8}, "axial_b_MHz": {"HSE06": -0.72, "DD-PBE0": -0.72, "r²SCAN": -0.76, "PBEsol": -0.7, "PBEsol on the mesh": -0.72}, "principal_values_in_HSE06_MHz": [-5.11, -3.0, -2.89], "axis_of_b_in_HSE06": "0.84 -0.48 -0.26"}], "agreement_between_methods": {"about": "Each is against HSE06. The overlap is 1 − Σ|s − s′|/Σ(|s| + |s′|) over all atoms, and is 1 where their spins are the same. The counts and the mean are over the shells above that have a principal value of 5 MHz or more in HSE06, and the mean is of the changes' sizes, in the principal value whose axis lies nearest to that of HSE06's largest.", "DD-PBE0": {"overlap_of_the_atoms'_spins": 0.98, "shells_with_the_same_sign_of_a": "8 of 8", "same_strongest_shell": true, "mean_change_in_the_largest_principal_value_percent": 6}, "r²SCAN": {"overlap_of_the_atoms'_spins": 0.98, "shells_with_the_same_sign_of_a": "8 of 8", "same_strongest_shell": true, "mean_change_in_the_largest_principal_value_percent": 11}, "PBEsol": {"overlap_of_the_atoms'_spins": 0.93, "shells_with_the_same_sign_of_a": "8 of 8", "same_strongest_shell": true, "mean_change_in_the_largest_principal_value_percent": 20}}, "host_crystal": {"space_group": "P6_3mc", "primitive_cell_Å": ["3.0779 0.0000 0.0000", "-1.5390 2.6655 0.0000", "0.0000 0.0000 10.0772"], "supercell_matrix": [[0, 4, 0], [2, -1, -1], [-5, -2, 0]], "nearest_image_Å": 12.3}, "run_times": ["a rough start in PBEsol or PBEsol+U, an HSE06 relaxation, and the couplings in HSE06 and then in the three other methods, and in PBEsol on a mesh, in VASP (160 atoms): 4,582 s on 16 vCPUs (Intel Xeon)."]}